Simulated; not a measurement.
{"formula": "ScV2Al20", "space_group": "Fd-3m", "property": "a calculation that gave no result", "of": {"calculation": "the Boltzmann equation for a metal", "settings": {"spin-orbit": false, "functional": "r2SCAN"}}, "method": {"name": "An attempt at harmonic phonons and their coupling to the electrons by linear response in r²SCAN, without spin–orbit coupling, and then at the Boltzmann equation", "program": "dft"}, "structure": {"origin_choice": 2, "cell": {"a": 14.323}, "sites": [["Sc", "8a", 0.125, 0.125, 0.125], ["V", "16d", 0.5, 0.5, 0.5], ["Al", "16c", 0, 0, 0], ["Al", "48f", 0.4862, 0.125, 0.125], ["Al", "96g", 0.0594, 0.0594, 0.3244]], "relaxed_in": "r²SCAN", "starting_structure": "a measured one from the Crystallography Open Database"}, "ground_state": {"method": "r²SCAN", "program": "dft", "energy_above_hull_meV_per_atom": 17, "magnetic_order": "none"}, "notes_on_the_results": {"notes": ["No value is given. The calculation needed more memory than a run is given here."]}, "run_times": {"this_calculation": ["r²SCAN single point (46 atoms, 16 k-points): 9 s on 4 vCPUs (AMD EPYC).", "r²SCAN single point (46 atoms, 5×5×5 k-mesh): 9 s on 16 vCPUs (AMD EPYC).", "r²SCAN relaxation (46 atoms, 4×4×4 k-mesh, 3 steps): 12 s on 16 vCPUs (AMD EPYC).", "r²SCAN DFPT electron–phonon coupling with its ground state, Boltzmann resistivity and Eliashberg equations, out of memory (46 atoms, 32 k-points, 4-point q-mesh): 87 min on 60 vCPUs (Intel Xeon).", "Together these used 87 vCPU-hours."]}}